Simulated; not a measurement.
{"material": "amorphous SiO₂/largely crystalline HfO₂ with an oxide layer of 75% Pa and 25% Eu", "family": "dipole layers between amorphous silica and largely crystalline hafnia", "design": {"dopant": "Pa", "codopant": "Eu", "share": 25}, "added_cations_1e14_per_cm2": {"Eu": 1.81, "Pa": 5.44}, "method": "Learned potentials made this structure. NEP89 quenched the two films, and PET-MAD relaxed them, and then, with every mass set to 25 u, melted the middle of the stack at 5000 K, held it at 3200 K for 4.5 ps, cooled it to 1400 K in 9 ps and then to 100 K, and relaxed it. r²SCAN in VASP at 420 eV (PAW, Γ point, dipole correction) then relaxed it for up to 12 steps, towards 0.12 eV/Å. Atoms tagged 0 stayed where the potentials put them, and those tagged 2 moved as one body. A threshold shift is the vacuum step of a blank, which is the same stack with a layer of HfO₂, less this stack's. The learned potential is poor for open 4f shells, so it melted Y in place of Eu, and only the DFT relaxation tells the two apart. There Eu is trivalent, with its 4f electrons held in the core, so their levels are left out of the gap. Our DFT code has no PAW file of Eu, Gd or Yb with 4f in the core, so VASP calculated these cells. The undoped ones are our DFT code's.", "check_against_measurements": "This method missed its check: for six elements, differences between mean shifts were 0.32 V off, where 0.25 was allowed and predicting no change gives 0.44. That supports a large change's direction, and not its size. The other quantities are unchecked. No measured shift was compared for Eu. No measured shift was compared for Pa.", "limits": "There is no silicon channel, gate metal or fixed charge, and the layer was put at the interface by hand. The potentials have no explicit long-range electrostatics. PET-MAD's energies favour large dipoles more than r²SCAN's do, so it probably exaggerates differences between layers. The slab's free faces can set its gap. The melt's height is fixed by an assumed volume for each oxide, which the added thickness mostly repeats.", "note": "This is one small glass. Its step scatters from glass to glass by 0.6 to 1.2 V, depending on the layer, so only the mean of many is a prediction. A state's shares are of its weight inside VASP's PAW spheres, and another division would give other shares.", "zero_of_the_shifts": "The blank only adds HfO₂ to HfO₂, which should shift nothing, yet its vacuum step lies 0.26 ± 0.05 V from that of the stack with no layer, for an unknown cause. So the zero of these shifts is unsure by about that much, and those from the blank were mostly more negative than the measured ones.", "threshold_shift_of_all_cells_V": {"mean": -0.34, "standard_error": 0.055, "cells": 128, "mean_from_the_stack_with_no_layer": -0.075}, "r2SCAN": {"vacuum_step_hafnia_less_silica_eV": 0.379, "slab_gap_eV": 2.557, "highest_filled_state_shares": {"Si": 0.0, "O": 0.94, "Hf": 0.06, "Pa": 0.01, "Eu": 0.0}, "lowest_empty_state_shares": {"Si": 0.0, "O": 0.01, "Hf": 0.0, "Pa": 0.98, "Eu": 0.0}, "threshold_shift_V": -0.775, "largest_force_left_eV_per_angstrom": 0.064, "dopants": {"Eu": {"effective_coordination_number": 5.98, "oxygen_bond_angstrom": 2.32, "share_of_its_oxygens_on_Si": 0.25, "share_of_its_oxygens_on_Hf": 0.75}, "Pa": {"effective_coordination_number": 5.37, "oxygen_bond_angstrom": 2.184, "share_of_its_oxygens_on_Si": 0.38, "share_of_its_oxygens_on_Hf": 0.66}}, "Si_O_Si_bridges": 41, "oxygens_on_one_Si": 14, "O_O_bonds": 0}, "structure_from_the_learned_potentials": {"cell_angstrom": [10.5, 10.5, 31.0], "elements": "Si O O Si Si Si Si O O Si Si O Si O O O O O O Si O O Si O O O O Si O Si O Si O O O O O O Si O O O Si O Si O Si Si O Si O Si Si O O Si O O O O O O O Si O Si O O O O O O O O O O Hf O O O O O O Hf Hf O Hf Hf Hf Hf O Hf O O Hf Hf Hf O O O O O O Hf Hf O O O O O O O Hf O O Hf O O O O O Hf O Hf O O O O O O O Hf O Hf O Hf Hf O O O Hf O Hf Hf Pa O O O O O O Pa Pa O O O Pa O O O O Pa O O Eu Pa O O O Eu", "tags": "11100111110010101000110110011010100010101011100001110010100110110111010111121121121111111211121121112122112111212211122121112212122112112111221111111111111111111111111111", "positions_angstrom": [[9.139, 1.981, 14.758], [4.873, 4.884, 10.614], [0.144, 9.373, 12.438], [3.596, 3.694, 6.812], [5.059, 10.08, 8.632], [8.955, 3.717, 12.254], [2.495, 6.913, 12.002], [9.227, 9.047, 17.032], [8.359, 0.088, 11.812], [0.513, 8.469, 13.76], [6.963, 6.134, 8.4], [6.933, 4.547, 8.69], [9.51, 9.556, 11.292], [4.485, 0.013, 5.422], [6.622, 6.374, 12.024], [4.47, 0.942, 7.936], [2.137, 2.698, 12.899], [0.477, 1.61, 8.079], [4.698, 9.013, 7.485], [1.615, 8.083, 7.271], [2.944, 1.595, 15.35], [10.248, 5.793, 9.546], [4.222, 6.594, 6.765], [10.378, 3.94, 11.507], [7.898, 3.567, 11.023], [10.227, 4.294, 7.422], [6.672, 10.283, 8.799], [3.338, 9.586, 11.331], [3.968, 6.435, 12.476], [5.058, 1.201, 6.419], [5.517, 2.284, 14.928], [3.952, 9.093, 6.021], [10.019, 10.259, 9.907], [4.401, 7.62, 5.485], [2.312, 8.982, 6.062], [0.42, 6.954, 7.199], [1.688, 7.408, 13.311], [8.428, 6.353, 7.697], [4.466, 3.498, 9.874], [5.656, 6.439, 7.508], [0.927, 9.309, 15.067], [4.059, 3.789, 8.36], [3.054, 1.833, 11.929], [3.32, 2.685, 10.6], [7.227, 3.248, 9.607], [4.502, 2.638, 5.968], [7.608, 0.792, 7.9], [0.862, 3.185, 7.896], [8.03, 2.126, 8.771], [7.247, 7.567, 11.11], [8.851, 2.374, 13.178], [0.712, 4.794, 10.418], [9.959, 5.845, 7.938], [2.048, 3.235, 6.796], [8.799, 8.064, 11.153], [10.395, 0.1, 8.333], [6.884, 7.132, 9.614], [1.39, 3.783, 9.323], [3.802, 5.15, 6.164], [4.388, 9.916, 10.085], [2.399, 0.41, 11.445], [8.996, 0.065, 7.471], [4.679, 7.642, 19.655], [5.237, 5.521, 12.069], [0.916, 9.347, 8.072], [5.08, 3.843, 14.628], [5.8, 2.542, 9.963], [6.452, 9.866, 14.037], [6.688, 1.162, 6.584], [1.798, 5.693, 11.198], [2.917, 7.122, 7.68], [8.605, 4.968, 13.194], [3.981, 2.614, 21.376], [3.201, 9.658, 16.521], [3.648, 10.218, 21.657], [6.68, 0.312, 25.578], [2.736, 7.034, 20.208], [8.127, 1.275, 18.127], [8.61, 6.088, 23.938], [1.272, 0.846, 21.391], [6.124, 4.574, 15.664], [9.874, 4.048, 23.196], [9.707, 3.588, 18.688], [1.105, 3.807, 19.033], [0.926, 8.86, 17.057], [1.812, 5.656, 18.956], [2.111, 10.105, 20.091], [5.579, 6.262, 20.998], [0.087, 2.437, 22.21], [5.208, 5.888, 24.447], [3.806, 5.17, 20.679], [5.55, 2.374, 22.585], [9.427, 10.048, 20.624], [3.521, 9.48, 24.406], [5.474, 9.923, 20.848], [10.213, 5.977, 22.596], [7.547, 7.666, 23.232], [6.854, 3.871, 18.312], [7.172, 6.285, 19.638], [4.083, 10.285, 19.197], [6.593, 4.89, 25.422], [6.739, 8.156, 17.658], [0.313, 7.589, 23.702], [5.44, 9.931, 24.387], [4.558, 8.844, 17.771], [6.241, 4.138, 20.834], [7.354, 2.755, 23.488], [6.348, 5.991, 22.797], [8.229, 0.738, 15.316], [5.79, 10.153, 16.518], [1.932, 2.552, 23.322], [9.608, 5.503, 20.721], [2.685, 0.623, 23.15], [6.006, 7.959, 24.558], [5.022, 2.06, 17.875], [7.524, 9.191, 15.899], [0.193, 1.82, 15.018], [6.326, 0.344, 22.77], [4.566, 4.175, 23.424], [1.444, 8.442, 20.996], [3.454, 6.62, 24.95], [2.843, 4.106, 22.347], [1.246, 6.91, 16.398], [8.108, 0.961, 20.019], [8.489, 9.346, 23.849], [9.833, 0.88, 23.293], [4.526, 1.486, 12.588], [8.845, 2.476, 25.527], [1.244, 0.037, 18.32], [1.781, 5.714, 22.915], [4.401, 1.366, 23.974], [1.709, 3.063, 14.786], [3.669, 7.323, 22.12], [8.123, 1.004, 24.408], [6.305, 8.264, 21.683], [10.143, 9.369, 22.572], [8.247, 4.131, 24.623], [2.765, 2.622, 19.164], [9.075, 7.725, 21.778], [8.874, 2.578, 20.978], [2.404, 7.747, 23.705], [1.399, 9.678, 23.454], [8.282, 4.344, 19.858], [4.756, 3.309, 19.513], [2.8, 5.668, 16.862], [2.565, 8.185, 18.494], [3.566, 4.322, 15.026], [7.07, 9.689, 19.589], [9.71, 7.598, 14.178], [4.15, 9.474, 12.718], [4.391, 4.847, 18.075], [9.199, 5.745, 15.089], [6.859, 2.24, 16.76], [4.502, 7.076, 16.639], [8.564, 5.841, 17.288], [10.464, 7.79, 18.776], [6.48, 6.027, 17.241], [7.376, 7.194, 15.37], [1.203, 3.705, 21.056], [6.156, 1.449, 20.585], [1.786, 3.667, 16.99], [6.319, 0.235, 12.204], [2.595, 8.194, 10.982], [0.461, 4.746, 14.8], [4.263, 0.003, 14.736], [8.667, 8.18, 19.269], [8.521, 3.239, 15.644], [5.42, 4.3, 13.117], [6.366, 8.867, 11.396], [2.922, 1.318, 17.444]]}, "structure_after_r2SCAN": {"cell_angstrom": [10.5, 10.5, 31.0], "elements": "Si O O Si Si Si Si O O Si Si O Si O O O O O O Si O O Si O O O O Si O Si O Si O O O O O O Si O O O Si O Si O Si Si O Si O Si Si O O Si O O O O O O O Si O Si O O O O O O O O O O Hf O O O O O O Hf Hf O Hf Hf Hf Hf O Hf O O Hf Hf Hf O O O O O O Hf Hf O O O O O O O Hf O O Hf O O O O O Hf O Hf O O O O O O O Hf O Hf O Hf Hf O O O Hf O Hf Hf Pa O O O O O O Pa Pa O O O Pa O O O O Pa O O Eu Pa O O O Eu", "tags": "11100111110010101000110110011010100010101011100001110010100110110111010111121121121111111211121121112122112111212211122121112212122112112111221111111111111111111111111111", "positions_angstrom": [[9.074, 2.2, 14.782], [4.889, 4.988, 10.562], [0.08, 9.534, 12.45], [3.596, 3.694, 6.812], [5.059, 10.08, 8.632], [8.97, 3.811, 12.238], [2.455, 7.03, 11.953], [9.181, 9.322, 16.959], [8.262, 0.185, 11.736], [0.491, 8.63, 13.763], [6.963, 6.134, 8.4], [6.933, 4.547, 8.69], [9.457, 9.662, 11.294], [4.485, 0.013, 5.422], [6.616, 6.444, 12.016], [4.47, 0.942, 7.936], [2.042, 2.788, 12.901], [0.477, 1.61, 8.079], [4.698, 9.013, 7.485], [1.615, 8.083, 7.271], [2.876, 1.844, 15.338], [10.252, 5.807, 9.54], [4.222, 6.594, 6.765], [10.403, 3.983, 11.504], [7.927, 3.639, 11.0], [10.227, 4.294, 7.422], [6.672, 10.283, 8.799], [3.279, 9.688, 11.297], [3.949, 6.582, 12.404], [5.058, 1.201, 6.419], [5.439, 2.512, 14.971], [3.952, 9.093, 6.021], [10.012, 10.301, 9.903], [4.401, 7.62, 5.485], [2.312, 8.982, 6.062], [0.42, 6.954, 7.199], [1.661, 7.577, 13.251], [8.428, 6.353, 7.697], [4.48, 3.57, 9.882], [5.656, 6.439, 7.508], [0.935, 9.508, 15.032], [4.059, 3.789, 8.36], [2.999, 1.944, 11.954], [3.323, 2.832, 10.661], [7.242, 3.26, 9.612], [4.502, 2.638, 5.968], [7.608, 0.792, 7.9], [0.862, 3.185, 7.896], [8.03, 2.126, 8.771], [7.244, 7.622, 11.092], [8.851, 2.479, 13.17], [0.732, 4.824, 10.409], [9.959, 5.845, 7.938], [2.048, 3.235, 6.796], [8.78, 8.151, 11.164], [10.395, 0.1, 8.333], [6.908, 7.155, 9.601], [1.39, 3.783, 9.323], [3.802, 5.15, 6.164], [4.381, 9.987, 10.086], [2.363, 0.528, 11.402], [8.996, 0.065, 7.471], [4.633, 7.834, 19.595], [5.206, 5.637, 12.024], [0.916, 9.347, 8.072], [5.021, 4.056, 14.627], [5.801, 2.584, 10.002], [6.429, 10.079, 14.01], [6.688, 1.162, 6.584], [1.792, 5.772, 11.178], [2.917, 7.122, 7.68], [8.657, 5.086, 13.164], [3.964, 2.888, 21.355], [3.099, 9.884, 16.592], [3.616, 10.449, 21.623], [6.651, 0.57, 25.528], [2.694, 7.27, 20.223], [8.07, 1.61, 18.146], [8.58, 6.347, 23.888], [1.234, 1.081, 21.35], [6.047, 4.841, 15.642], [9.845, 4.306, 23.147], [9.709, 3.9, 18.638], [1.086, 4.137, 19.036], [0.83, 9.157, 17.078], [1.821, 5.953, 18.879], [2.095, 10.286, 20.071], [5.532, 6.53, 20.976], [0.072, 2.69, 22.179], [5.178, 6.147, 24.398], [3.769, 5.418, 20.657], [5.511, 2.658, 22.575], [9.353, 10.284, 20.62], [3.491, 9.738, 24.356], [5.464, 10.24, 20.846], [10.189, 6.228, 22.564], [7.517, 7.925, 23.182], [6.853, 4.17, 18.24], [7.161, 6.56, 19.59], [4.074, 10.575, 19.197], [6.563, 5.148, 25.372], [6.668, 8.407, 17.667], [0.283, 7.848, 23.652], [5.411, 10.189, 24.338], [4.494, 9.108, 17.811], [6.211, 4.451, 20.77], [7.324, 3.013, 23.438], [6.323, 6.267, 22.754], [8.125, 1.011, 15.381], [5.719, 10.409, 16.534], [1.902, 2.81, 23.273], [9.557, 5.787, 20.671], [2.655, 0.882, 23.1], [5.976, 8.217, 24.508], [5.0, 2.375, 17.893], [7.459, 9.403, 15.928], [0.127, 2.065, 15.089], [6.296, 0.602, 22.72], [4.536, 4.434, 23.374], [1.428, 8.647, 21.08], [3.424, 6.878, 24.9], [2.814, 4.36, 22.315], [1.234, 7.238, 16.481], [8.072, 1.235, 20.019], [8.459, 9.604, 23.799], [9.803, 1.138, 23.243], [4.454, 1.574, 12.639], [8.815, 2.734, 25.477], [1.176, 0.322, 18.352], [1.751, 5.973, 22.865], [4.371, 1.624, 23.924], [1.645, 3.277, 14.768], [3.708, 7.542, 22.093], [8.093, 1.262, 24.358], [6.319, 8.526, 21.594], [10.13, 9.63, 22.554], [8.217, 4.389, 24.573], [2.757, 3.008, 19.178], [9.044, 7.979, 21.736], [8.869, 2.855, 20.911], [2.374, 8.005, 23.656], [1.369, 9.937, 23.404], [8.269, 4.601, 19.795], [4.714, 3.642, 19.496], [2.745, 5.902, 16.774], [2.492, 8.569, 18.655], [3.496, 4.545, 14.974], [7.03, 9.996, 19.568], [9.708, 7.736, 14.19], [4.125, 9.578, 12.665], [4.388, 5.159, 18.033], [9.148, 5.905, 15.08], [6.794, 2.494, 16.761], [4.394, 7.351, 16.646], [8.496, 6.051, 17.179], [10.391, 8.169, 18.798], [6.389, 6.299, 17.232], [7.293, 7.43, 15.38], [1.156, 3.996, 21.038], [6.149, 1.745, 20.584], [1.765, 3.939, 16.979], [6.213, 0.272, 12.134], [2.532, 8.307, 10.92], [0.494, 5.004, 14.834], [4.165, 0.175, 14.753], [8.582, 8.394, 19.435], [8.452, 3.518, 15.573], [5.35, 4.432, 13.089], [6.326, 8.899, 11.37], [2.874, 1.611, 17.485]]}, "run_times": ["melt and quench of 2 cells with the learned potential PET-MAD, 64 runs (170 atoms): 2,748 to 5,863 s each on 4 vCPUs (AMD EPYC, Intel Xeon).", "r²SCAN relaxation in VASP, 128 runs (170 atoms): 1,240 to 6,112 s each on 16 vCPUs (AMD EPYC, Intel Xeon).", "HSE06 single point in VASP, 4 runs (170 atoms): 1,778 to 3,280 s each on 16 vCPUs (AMD EPYC)."]}